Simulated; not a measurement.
{"formula": "ScAl", "space_group": "Pm-3m", "property": "relaxed structure and formation energy", "method": {"name": "r²SCAN", "program": "dft", "known_error": "On alloys and other crystals with few anions or none in our tests, it missed measured formation enthalpies by 0.05 eV per atom and volumes by 1.5% on average."}, "notes": ["A learned potential took the relaxation's first steps, and DFT finished it. No distortion of lower symmetry was looked for, except any that an order of spins or orbitals brings, so the crystal may be unstable against one.", "The hull is built from a list of measured and predicted phases of these elements, in the same method. Most of those were relaxed by a learned potential and then loosely by DFT, which in a few left the potential's cell as it was.", "In our tests the cohesive energies of 22 transition metals missed by 0.4 eV per atom on average, and a compound carries its elements' errors in proportion.", "The states at the Fermi level are averaged over about 0.1 eV.", "The formation energy is relative to hcp Sc (ferromagnetic in r²SCAN, unlike the real metal; the moments lower it by about 40 meV per atom) and fcc Al.", "A real form can lie above another if it is made at high pressure or temperature. DFT can also misrank two forms, as r²SCAN puts rutile above anatase, and hcp Co above bcc."], "values": {"formation_energy_eV_per_atom": -0.472, "energy_above_hull_meV_per_atom": 7, "cohesive_energy_eV_per_atom": 4.28, "band_gap_eV": 0.0, "states_at_fermi_level_per_eV_per_atom": 0.36, "unenhanced_sommerfeld_coefficient_mJ_per_K2_per_mol_of_atoms": 0.85, "density_g_per_cm3": 3.12, "volume_Å3_per_atom": 19.14, "magnetic_order": "none", "dimensions_of_bonding": 3, "is_polar": false, "nearest_neighbours_Å": {"Sc–Al": 2.92}, "neighbours": {"Sc": "8 Al at 2.92 Å and 6 Sc at 3.37 Å", "Al": "8 Sc at 2.92 Å [cube]"}, "shortest_distances_of_other_pairs_Å": {"Al–Al": 3.37}, "lowest_mixture_of_other_formulas": [{"formula": "Sc2Al", "space_group": "P6_3/mmc", "share_of_atoms": 0.5, "formation_energy_eV_per_atom": -0.376, "structure_is_from": "the Materials Project"}, {"formula": "ScAl2", "space_group": "Fd-3m", "share_of_atoms": 0.5, "formation_energy_eV_per_atom": -0.53, "structure_is_from": "the Materials Project"}], "energy_above_that_mixture_meV_per_atom": -19}, "structure": {"cell": {"a": 3.37}, "sites": [["Sc", "1a", 0, 0, 0], ["Al", "1b", 0.5, 0.5, 0.5]], "relaxed_in": "r²SCAN", "before_relaxation": {"source": "a calculated one from the Materials Project", "space_group": "Pm-3m", "cell": {"a": 3.37}, "sites": [["Sc", "1a", 0, 0, 0], ["Al", "1b", 0.5, 0.5, 0.5]]}}, "notes_on_the_results": {"notes": ["The crystal lies 7 meV per atom above another structure of this formula, one from OQMD in space group Pbam. That structure has a formation energy of −0.479 eV per atom and 19.4 Å³ per atom, and is listed with 8 atoms in its primitive cell. On its own mesh of k-points, that structure's gap is zero in r²SCAN.", "The relaxed crystal is itself among the listed phases, one from the Materials Project, and the Materials Project or the COD lists a sample in its space group.", "No lower state came from starting with parallel or opposed spins."]}, "run_times": {"relaxation_and_ground_state": ["r²SCAN single point, 10 runs: from 1 s (2 atoms, 1,372 k-points, light settings) to 6 s (4 atoms, 1,024 k-points, spin-polarised, light settings) on 4 vCPUs (AMD EPYC), summing to 21 s.", "r²SCAN relaxation, 3 runs (2 atoms, 4 steps): from 4 s (5,488 k-points) to 27 s (2,916 k-points, spin-polarised) on 4 vCPUs (AMD EPYC), summing to 38 s.", "r²SCAN single point with band energies (2 atoms, 1,024 k-points, bands at 190 k-points): 2 s on 4 vCPUs (AMD EPYC).", "Together these used 4.1 vCPU-minutes."]}}